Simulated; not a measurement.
{"series": "Core levels after a step on several surfaces: first ZrCp(NMe₂)₃ binds at X–H and loses NMe₂ as HNMe₂; and in this step the grafted group loses NMe₂ as HNMe₂ to another X–H", "what_changes": "the surface", "about": "These values are gathered from the members' own records, and the series may have further members that aren't given here. A pair of members is compared in the methods that have both. The methods disagree on it if two put it in opposite orders, each by more than any stated margin, and it's otherwise too close to tell if one is within that margin. Signs are counted likewise. A percentage is null where the mean size is within the margin. Agreement between methods doesn't show that they're right.", "quantities": [{"quantity": "Zr 3d5/2 binding energy from the clean face's vacuum level, in eV", "methods_and_checks": ["Plane-wave PAW DFT in VASP 6.6.1, as the difference of total energies with and without a core hole, corrected on a surface for the hole's periodic images. Each functional takes the same structure, which r²SCAN+rVV10 in our DFT code relaxed, mostly from a learned potential's proposal. Each element's binding energies are tied to one measured line, so the functionals' agreement on their size shows little, and it's their changes between members that test them. The runs have a frozen core, and on our test molecules r²SCAN's 2p shifts of Al, Si, P and S were on average 6 to 7% larger than all-electron PySCF's, by up to 0.6 eV, and some metals' were off by as large a share or more. A small shift whose initial- and final-state parts nearly cancel can be off by a larger one. A member with unlike atoms of an element gives the sort that its note names. Unless the quantity names an element, that atom can be of another element from one member to the next, as the one that binds comes first. Outside metals each face has its own zero, its vacuum level, so a change of binding energy between faces includes that of their potentials, and spectra wouldn't show it as it stands. Members can differ in their site and coverage, and their own records have the known errors."], "members": [{"member": "amorphous InGaZnO₄ with 6.9 OH per nm²", "note": "3d5/2 of Zr in C7H11NZr, bonded to N and 5 C, and to 3 O of the surface; its sort is unchecked against measurements", "r²SCAN": 186.26, "HSE06": 186.27, "PBEsol": 185.9}, {"member": "amorphous SiO₂ with 4.1 OH per nm²", "note": "3d5/2 of Zr in C7H11NZr, bonded to N and 5 C, and to 2 O of the surface; its sort is unchecked against measurements", "r²SCAN": 187.53, "HSE06": 187.51, "PBEsol": 187.23}, {"member": "hydroxylated hexagonal La₂O₃(0001), with 10.0 OH per nm²", "note": "3d5/2 of Zr in C7H11NZr, bonded to N and 5 C, and to 3 O of the surface; its own record has a doubt; its sort is unchecked against measurements. Its energy was slow to settle, as La₂O₃'s is without a hole too.", "r²SCAN": 184.21, "HSE06": 184.15, "PBEsol": 183.92}, {"member": "hydroxylated monoclinic HfO₂(-111), with 2.3 terminal OH and 2.3 bridging OH per nm²", "note": "3d5/2 of Zr in C7H11NZr, bonded to N and 5 C, and to 4 O of the surface; its sort is unchecked against measurements", "r²SCAN": 185.94, "HSE06": 185.88, "PBEsol": 185.66}, {"member": "hydroxylated monoclinic ZrO₂(-111), with 4.5 bridging OH per nm²", "note": "3d5/2 of Zr in C7H11NZr, bonded to N and 5 C, and to 3 O of the surface; its sort is unchecked against measurements", "r²SCAN": 185.58, "HSE06": 185.52, "PBEsol": 185.33}, {"member": "hydroxylated α-Al₂O₃(0001), with 15.3 bridging OH per nm²", "note": "3d5/2 of Zr in C7H11NZr, bonded to N and 5 C, and to 3 O of the surface; its sort is unchecked against measurements", "r²SCAN": 185.49, "HSE06": 185.48, "PBEsol": 185.15}], "agreement": {"margin": 0.1, "all methods": {"on_each_member's_sign": {"agree": 6, "disagree": 0}, "on_each_pair's_order": {"agree": 14, "disagree": 0, "too_close_to_tell": 1}}, "HSE06 against r²SCAN": {"on_each_member's_sign": {"agree": 6, "disagree": 0}, "on_each_pair's_order": {"agree": 14, "disagree": 0, "too_close_to_tell": 1}, "mean_difference": -0.0333, "mean_absolute_difference_as_percent_of_the_mean_size": 0.0, "mean_absolute_difference_in_changes_between_members_as_percent_of_their_mean_size": 2.8}, "PBEsol against r²SCAN": {"on_each_member's_sign": {"agree": 6, "disagree": 0}, "on_each_pair's_order": {"agree": 14, "disagree": 0, "too_close_to_tell": 1}, "mean_difference": -0.303, "mean_absolute_difference_as_percent_of_the_mean_size": 0.2, "mean_absolute_difference_in_changes_between_members_as_percent_of_their_mean_size": 3.8}}}, {"quantity": "N 1s binding energy from the clean face's vacuum level, in eV", "methods_and_checks": ["Plane-wave PAW DFT in VASP 6.6.1, as the difference of total energies with and without a core hole, corrected on a surface for the hole's periodic images. Each functional takes the same structure, which r²SCAN+rVV10 in our DFT code relaxed, mostly from a learned potential's proposal. Each element's binding energies are tied to one measured line, so the functionals' agreement on their size shows little, and it's their changes between members that test them. The runs have a frozen core, and on our test molecules r²SCAN's 2p shifts of Al, Si, P and S were on average 6 to 7% larger than all-electron PySCF's, by up to 0.6 eV, and some metals' were off by as large a share or more. A small shift whose initial- and final-state parts nearly cancel can be off by a larger one. A member with unlike atoms of an element gives the sort that its note names. Unless the quantity names an element, that atom can be of another element from one member to the next, as the one that binds comes first. Outside metals each face has its own zero, its vacuum level, so a change of binding energy between faces includes that of their potentials, and spectra wouldn't show it as it stands. Members can differ in their site and coverage, and their own records have the known errors."], "members": [{"member": "amorphous InGaZnO₄ with 6.9 OH per nm²", "note": "1s of N in C7H11NZr, bonded to 2 C and Zr, and to Ga of the surface; its sort is unchecked against measurements", "r²SCAN": 403.97, "HSE06": 404.12, "PBEsol": 404.06}, {"member": "amorphous SiO₂ with 4.1 OH per nm²", "note": "1s of N in C7H11NZr, bonded to 2 C and Zr; its sort is unchecked against measurements", "r²SCAN": 403.85, "HSE06": 403.92, "PBEsol": 404.01}, {"member": "hydroxylated hexagonal La₂O₃(0001), with 10.0 OH per nm²", "note": "1s of N in C7H11NZr, bonded to 2 C and Zr; its own record has a doubt; its sort is unchecked against measurements. Its energy was slow to settle, as La₂O₃'s is without a hole too.", "r²SCAN": 400.96, "HSE06": 401.01, "PBEsol": 401.13}, {"member": "hydroxylated monoclinic HfO₂(-111), with 2.3 terminal OH and 2.3 bridging OH per nm²", "note": "1s of N in C7H11NZr, bonded to 2 C and Zr, and to Hf of the surface; its sort is unchecked against measurements", "r²SCAN": 403.01, "HSE06": 403.1, "PBEsol": 403.18}, {"member": "hydroxylated monoclinic ZrO₂(-111), with 4.5 bridging OH per nm²", "note": "1s of N in C7H11NZr, bonded to 2 C and Zr, and to Zr of the surface; its sort is unchecked against measurements", "r²SCAN": 402.55, "HSE06": 402.63, "PBEsol": 402.75}, {"member": "hydroxylated α-Al₂O₃(0001), with 15.3 bridging OH per nm²", "note": "1s of N in C7H11NZr, bonded to 2 C and Zr; its sort is unchecked against measurements", "r²SCAN": 401.52, "HSE06": 401.55, "PBEsol": 401.7}], "agreement": {"margin": 0.1, "all methods": {"on_each_member's_sign": {"agree": 6, "disagree": 0}, "on_each_pair's_order": {"agree": 14, "disagree": 0, "too_close_to_tell": 1}}, "HSE06 against r²SCAN": {"on_each_member's_sign": {"agree": 6, "disagree": 0}, "on_each_pair's_order": {"agree": 15, "disagree": 0}, "mean_difference": 0.0783, "mean_absolute_difference_as_percent_of_the_mean_size": 0.0, "mean_absolute_difference_in_changes_between_members_as_percent_of_their_mean_size": 3.2}, "PBEsol against r²SCAN": {"on_each_member's_sign": {"agree": 6, "disagree": 0}, "on_each_pair's_order": {"agree": 14, "disagree": 0, "too_close_to_tell": 1}, "mean_difference": 0.162, "mean_absolute_difference_as_percent_of_the_mean_size": 0.0, "mean_absolute_difference_in_changes_between_members_as_percent_of_their_mean_size": 2.7}}}, {"quantity": "C 1s binding energy from the clean face's vacuum level, in eV", "methods_and_checks": ["Plane-wave PAW DFT in VASP 6.6.1, as the difference of total energies with and without a core hole, corrected on a surface for the hole's periodic images. Each functional takes the same structure, which r²SCAN+rVV10 in our DFT code relaxed, mostly from a learned potential's proposal. Each element's binding energies are tied to one measured line, so the functionals' agreement on their size shows little, and it's their changes between members that test them. The runs have a frozen core, and on our test molecules r²SCAN's 2p shifts of Al, Si, P and S were on average 6 to 7% larger than all-electron PySCF's, by up to 0.6 eV, and some metals' were off by as large a share or more. A small shift whose initial- and final-state parts nearly cancel can be off by a larger one. A member with unlike atoms of an element gives the sort that its note names. Unless the quantity names an element, that atom can be of another element from one member to the next, as the one that binds comes first. Outside metals each face has its own zero, its vacuum level, so a change of binding energy between faces includes that of their potentials, and spectra wouldn't show it as it stands. Members can differ in their site and coverage, and their own records have the known errors."], "members": [{"member": "amorphous InGaZnO₄ with 6.9 OH per nm²", "note": "1s of C in C7H11NZr, bonded to 3 H and N; its sort is unchecked against measurements", "r²SCAN": 290.81, "HSE06": 290.92, "PBEsol": 290.68}, {"member": "amorphous SiO₂ with 4.1 OH per nm²", "note": "1s of C in C7H11NZr, bonded to 3 H and N; its sort is unchecked against measurements", "r²SCAN": 291.29, "HSE06": 291.32, "PBEsol": 291.23}, {"member": "hydroxylated hexagonal La₂O₃(0001), with 10.0 OH per nm²", "note": "1s of C in C7H11NZr, bonded to 3 H and N; its own record has a doubt; its sort is unchecked against measurements. Its energy was slow to settle, as La₂O₃'s is without a hole too.", "r²SCAN": 289.01, "HSE06": 289.05, "PBEsol": 288.94}, {"member": "hydroxylated monoclinic HfO₂(-111), with 2.3 terminal OH and 2.3 bridging OH per nm²", "note": "1s of C in C7H11NZr, bonded to 3 H and N; its sort is unchecked against measurements", "r²SCAN": 290.34, "HSE06": 290.38, "PBEsol": 290.29}, {"member": "hydroxylated monoclinic ZrO₂(-111), with 4.5 bridging OH per nm²", "note": "1s of C in C7H11NZr, bonded to 3 H and N; its sort is unchecked against measurements", "r²SCAN": 289.91, "HSE06": 289.94, "PBEsol": 289.88}, {"member": "hydroxylated α-Al₂O₃(0001), with 15.3 bridging OH per nm²", "note": "1s of C in C7H11NZr, bonded to H, 2 C and Zr; its sort is unchecked against measurements", "r²SCAN": 288.46, "HSE06": 288.58, "PBEsol": 288.52}], "agreement": {"margin": 0.1, "all methods": {"on_each_member's_sign": {"agree": 6, "disagree": 0}, "on_each_pair's_order": {"agree": 15, "disagree": 0}}, "HSE06 against r²SCAN": {"on_each_member's_sign": {"agree": 6, "disagree": 0}, "on_each_pair's_order": {"agree": 15, "disagree": 0}, "mean_difference": 0.0617, "mean_absolute_difference_as_percent_of_the_mean_size": 0.0, "mean_absolute_difference_in_changes_between_members_as_percent_of_their_mean_size": 3.5}, "PBEsol against r²SCAN": {"on_each_member's_sign": {"agree": 6, "disagree": 0}, "on_each_pair's_order": {"agree": 15, "disagree": 0}, "mean_difference": -0.0467, "mean_absolute_difference_as_percent_of_the_mean_size": 0.0, "mean_absolute_difference_in_changes_between_members_as_percent_of_their_mean_size": 5.4}}}, {"quantity": "shift from the substrate's own line, of a surface atom that the species has changed, in eV", "methods_and_checks": ["Plane-wave PAW DFT in VASP 6.6.1, as the difference of total energies with and without a core hole, corrected on a surface for the hole's periodic images. Each functional takes the same structure, which r²SCAN+rVV10 in our DFT code relaxed, mostly from a learned potential's proposal. Each element's binding energies are tied to one measured line, so the functionals' agreement on their size shows little, and it's their changes between members that test them. The runs have a frozen core, and on our test molecules r²SCAN's 2p shifts of Al, Si, P and S were on average 6 to 7% larger than all-electron PySCF's, by up to 0.6 eV, and some metals' were off by as large a share or more. A small shift whose initial- and final-state parts nearly cancel can be off by a larger one. A member with unlike atoms of an element gives the sort that its note names. Unless the quantity names an element, that atom can be of another element from one member to the next, as the one that binds comes first. Outside metals each face has its own zero, its vacuum level, so a change of binding energy between faces includes that of their potentials, and spectra wouldn't show it as it stands. Members can differ in their site and coverage, and their own records have the known errors."], "members": [{"member": "amorphous InGaZnO₄ with 6.9 OH per nm²", "note": "1s of surface O bonded to Ga, and to Zr of the species; its sort is unchecked against measurements", "r²SCAN": -0.08, "HSE06": -0.1, "PBEsol": -0.06}, {"member": "amorphous SiO₂ with 4.1 OH per nm²", "note": "1s of surface O bonded to Si, and to Zr of the species; its sort is unchecked against measurements", "r²SCAN": -1.22, "HSE06": -1.19, "PBEsol": -1.1}, {"member": "hydroxylated hexagonal La₂O₃(0001), with 10.0 OH per nm²", "note": "1s of surface O bonded to 3 La, and to Zr of the species; its own record has a doubt; its sort is unchecked against measurements. Its energy was slow to settle, as La₂O₃'s is without a hole too.", "r²SCAN": 0.57, "HSE06": 0.55, "PBEsol": 0.48}, {"member": "hydroxylated monoclinic HfO₂(-111), with 2.3 terminal OH and 2.3 bridging OH per nm²", "note": "1s of surface O bonded to Hf, and to Zr of the species; its sort is unchecked against measurements", "r²SCAN": -1.26, "HSE06": -1.31, "PBEsol": -1.22}, {"member": "hydroxylated monoclinic ZrO₂(-111), with 4.5 bridging OH per nm²", "note": "3d5/2 of surface Zr bonded to 6 O, and to N of the species; its sort is unchecked against measurements", "r²SCAN": -0.02, "HSE06": -0.03, "PBEsol": -0.01}, {"member": "hydroxylated α-Al₂O₃(0001), with 15.3 bridging OH per nm²", "note": "1s of surface O bonded to 2 Al, and to Zr of the species; its sort is unchecked against measurements", "r²SCAN": -0.29, "HSE06": -0.29, "PBEsol": -0.26}], "agreement": {"margin": 0.1, "all methods": {"on_each_member's_sign": {"agree": 4, "disagree": 0, "too_close_to_tell": 2}, "on_each_pair's_order": {"agree": 13, "disagree": 0, "too_close_to_tell": 2}}, "HSE06 against r²SCAN": {"on_each_member's_sign": {"agree": 4, "disagree": 0, "too_close_to_tell": 2}, "on_each_pair's_order": {"agree": 13, "disagree": 0, "too_close_to_tell": 2}, "mean_difference": -0.0117, "mean_absolute_difference_as_percent_of_the_mean_size": 3.8, "mean_absolute_difference_in_changes_between_members_as_percent_of_their_mean_size": 3.6}, "PBEsol against r²SCAN": {"on_each_member's_sign": {"agree": 4, "disagree": 0, "too_close_to_tell": 2}, "on_each_pair's_order": {"agree": 13, "disagree": 0, "too_close_to_tell": 2}, "mean_difference": 0.0217, "mean_absolute_difference_as_percent_of_the_mean_size": 9.0, "mean_absolute_difference_in_changes_between_members_as_percent_of_their_mean_size": 8.9}}}]}